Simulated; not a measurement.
{"material": "amorphous SiO₂/largely crystalline HfO₂ with an oxide layer of 50% Al and 50% Ce, at 10.9×10¹⁴ cations/cm²", "family": "thinner and thicker dipole layers between amorphous silica and largely crystalline hafnia", "design": {"dopant": "Al", "codopant": "Ce", "share": 50, "cations": 12}, "added_cations_1e14_per_cm2": {"Al": 5.44, "Ce": 5.44}, "method": "Learned potentials made this structure. NEP89 quenched the two films, and PET-MAD relaxed them, and then, with every mass set to 25 u, melted the middle of the stack at 5000 K, held it at 3200 K for 4.5 ps, cooled it to 1400 K in 9 ps and then to 100 K, and relaxed it. r²SCAN at 500 eV (PAW, Γ point, dipole correction) then relaxed it for up to 12 steps, towards 0.12 eV/Å. Atoms tagged 0 stayed where the potentials put them, and those tagged 2 moved as one body. The undoped stacks' and crystalline oxides' values were calculated beforehand in the DFT code, with the same PAW files. A threshold shift is the vacuum step of a blank, which is the same stack with a layer of HfO₂, less this stack's. The blank's layer has as many cations as this one. What HSE06 adds to the blank is taken from a blank with eight. No cell was tested for whether bonds still join the silica to the hafnia.", "check_against_measurements": "At this dose the method failed its check. With La, Al and Y, mean shifts from the blank were 0.37 V off, where predicting no shift gives 0.29, though the three came out in the measured order. From the stack with no layer, which wasn't the check's zero, they were 0.20 V off. The measured values were interpolated or scaled from other doses, and the other elements and quantities are unchecked at this one. Measured with Al alone, in other stacks: +40 mV for each 10¹⁴/cm² (Suarez-Segovia et al., IEEE Electron Device Letters), and +0.12 V for 0.56 nm of its oxide (Zheng et al., IEEE Transactions on Electron Devices, 2022). No measured shift was compared for Ce.", "limits": "There is no silicon channel, gate metal or fixed charge, and the layer was put at the interface by hand. The potentials have no explicit long-range electrostatics. PET-MAD's energies favour large dipoles more than r²SCAN's do, so it probably exaggerates differences between layers. The slab's free faces can set its gap. The melt's height is fixed by an assumed volume for each oxide, which the added thickness mostly repeats.", "note": "This is one small glass. Its step scatters from glass to glass by 0.6 to 1.2 V, depending on the layer, so only the mean of many is a prediction. A state's shares are as the DFT code divides it among the atoms, and another division would give other shares.", "zero_of_the_shifts": "The blank only adds HfO₂ to HfO₂, which should shift nothing, yet its vacuum step lies 0.41 ± 0.05 V from that of the stack with no layer, for an unknown cause. So the zero of these shifts is unsure by about that much, and those from the blank were mostly more negative than the measured ones.", "threshold_shift_of_all_cells_V": {"mean": -0.475, "standard_error": 0.065, "cells": 122, "mean_from_the_stack_with_no_layer": -0.058}, "r2SCAN": {"vacuum_step_hafnia_less_silica_eV": -1.02, "slab_gap_eV": 1.104, "highest_filled_state_shares": {"Si": 0.0, "O": 0.96, "Hf": 0.04, "Al": 0.0, "Ce": 0.0}, "lowest_empty_state_shares": {"Si": 0.0, "O": 0.04, "Hf": 0.0, "Al": 0.0, "Ce": 0.96}, "threshold_shift_V": -0.345, "largest_force_left_eV_per_angstrom": 0.272, "dopants": {"Al": {"effective_coordination_number": 4.21, "oxygen_bond_angstrom": 1.794, "share_of_its_oxygens_on_Si": 0.32, "share_of_its_oxygens_on_Hf": 0.47}, "Ce": {"effective_coordination_number": 4.62, "oxygen_bond_angstrom": 2.194, "share_of_its_oxygens_on_Si": 0.5, "share_of_its_oxygens_on_Hf": 0.33}}, "Si_O_Si_bridges": 40, "oxygens_on_one_Si": 16, "O_O_bonds": 0}, "structure_from_the_learned_potentials": {"cell_angstrom": [10.5, 10.5, 30.0], "elements": "Si O O O O Si Si O O O Si O Si O O Si Si O Si Si O O O O O O O Si O O Si O O O O O O O Si O Si Si O O Si O Si O O O O Si O O O O Si O O O Si O O Si O O Si O O Si Si Si O O O O Hf O O Hf Hf O O O O O Hf O O O O O Hf O O O Hf O O O O O O Hf O O Hf Hf Hf O O O O O Hf O O Hf Hf Hf O O Hf O O Hf O O O O Hf Hf O O Hf O Hf O Hf Hf O Hf Hf O O O O O Al O Ce O Al O O O O Ce Al O O O Ce Ce O Ce O O Ce O O Al Al Al O O O", "tags": "111110100100100011010101010011010011110010011010100100100001111001011011112111211211121112121122212211112122121221111112222221212122112222122222111111111111111111111111111111111", "positions_angstrom": [[6.021, 2.756, 12.009], [6.802, 8.969, 11.987], [3.057, 8.584, 10.623], [9.089, 9.952, 12.189], [6.353, 4.214, 12.609], [1.683, 9.349, 5.775], [9.119, 6.949, 9.475], [3.358, 4.165, 8.37], [4.925, 0.256, 5.532], [8.545, 8.365, 10.005], [9.61, 0.079, 5.959], [5.833, 0.377, 7.999], [3.288, 2.011, 11.065], [0.012, 7.313, 8.651], [5.95, 8.423, 5.203], [5.747, 9.278, 8.269], [8.014, 1.727, 9.838], [1.95, 2.89, 11.137], [7.364, 8.308, 6.047], [7.255, 9.475, 16.06], [2.105, 6.207, 7.618], [10.328, 3.97, 11.803], [8.967, 1.576, 5.781], [0.321, 1.658, 13.118], [4.511, 8.769, 7.324], [5.446, 8.656, 9.702], [7.072, 8.589, 7.63], [4.584, 9.181, 5.729], [9.417, 1.889, 10.665], [3.09, 0.525, 11.702], [1.116, 0.447, 8.08], [9.376, 0.597, 19.063], [8.209, 4.13, 6.471], [3.106, 8.949, 5.052], [2.913, 6.544, 14.63], [2.778, 0.671, 15.142], [4.426, 2.897, 11.71], [7.585, 0.181, 10.065], [8.014, 2.541, 6.703], [8.266, 6.064, 8.371], [8.039, 9.474, 11.066], [0.682, 6.831, 7.246], [0.907, 7.991, 6.168], [1.2, 9.372, 12.19], [6.029, 7.815, 12.795], [1.533, 2.036, 8.065], [9.788, 2.428, 12.156], [8.243, 2.182, 8.275], [1.53, 5.212, 10.046], [2.145, 10.183, 7.086], [6.48, 2.259, 6.295], [2.119, 9.837, 10.978], [10.131, 0.107, 7.516], [10.202, 5.732, 6.59], [6.034, 1.454, 12.979], [7.892, 6.78, 5.878], [8.597, 5.654, 6.822], [3.987, 2.076, 7.105], [8.492, 9.428, 5.639], [9.111, 6.065, 10.826], [1.346, 4.361, 11.401], [3.879, 6.392, 9.531], [6.889, 2.632, 10.608], [5.31, 1.259, 6.736], [0.48, 10.253, 5.081], [3.661, 1.75, 9.537], [3.064, 2.584, 8.303], [1.371, 10.408, 9.629], [5.084, 7.057, 11.699], [2.675, 5.5, 8.938], [4.353, 7.663, 10.389], [2.351, 5.073, 14.202], [1.766, 5.445, 19.182], [1.179, 4.643, 15.292], [1.971, 9.372, 23.135], [8.562, 2.845, 13.111], [7.241, 9.592, 19.668], [3.642, 7.98, 21.056], [8.97, 9.372, 23.133], [0.23, 9.429, 19.563], [1.931, 6.847, 20.782], [3.721, 9.045, 24.948], [10.451, 9.415, 17.509], [4.075, 0.443, 17.98], [0.228, 0.234, 21.258], [1.967, 1.399, 22.933], [10.38, 4.337, 19.62], [7.149, 5.508, 21.201], [3.66, 5.389, 21.159], [5.47, 4.12, 23.133], [1.76, 0.382, 19.127], [8.971, 4.123, 23.137], [5.431, 7.063, 20.867], [7.636, 0.166, 21.325], [3.72, 1.352, 24.888], [0.219, 6.605, 24.898], [3.722, 10.484, 23.417], [0.191, 5.486, 21.293], [7.221, 6.603, 24.893], [1.972, 4.123, 23.132], [0.252, 7.981, 21.072], [7.16, 8.055, 21.14], [3.496, 0.21, 21.163], [3.582, 9.556, 19.534], [0.223, 3.794, 24.947], [5.431, 8.744, 19.413], [5.47, 7.899, 24.523], [0.219, 10.486, 23.418], [7.452, 6.068, 15.821], [7.219, 3.794, 24.948], [0.303, 1.315, 16.359], [0.22, 9.047, 24.946], [8.968, 1.4, 22.937], [6.496, 0.983, 19.353], [3.797, 4.5, 19.29], [5.4, 5.955, 19.184], [7.417, 4.633, 17.218], [9.012, 1.562, 20.779], [8.915, 6.995, 20.886], [8.97, 7.9, 24.524], [8.972, 6.651, 22.939], [3.722, 6.603, 24.895], [5.47, 2.648, 24.523], [5.468, 1.398, 22.937], [0.22, 1.353, 24.89], [1.941, 1.529, 20.816], [7.218, 9.045, 24.948], [0.738, 8.49, 15.064], [5.468, 6.646, 22.94], [6.133, 0.083, 15.641], [8.97, 2.648, 24.523], [1.969, 7.9, 24.527], [8.472, 3.259, 19.81], [5.492, 3.43, 18.978], [0.221, 5.238, 23.424], [5.471, 9.37, 23.131], [3.721, 5.237, 23.422], [7.221, 1.352, 24.894], [7.094, 4.689, 19.221], [7.221, 5.235, 23.421], [1.969, 6.651, 22.942], [1.97, 2.648, 24.519], [7.222, 10.486, 23.42], [3.72, 3.794, 24.947], [0.261, 3.963, 17.631], [5.324, 5.8, 15.719], [8.728, 9.789, 15.417], [7.604, 9.934, 17.588], [9.356, 0.345, 17.187], [1.891, 5.181, 12.654], [4.561, 0.513, 14.194], [8.709, 4.95, 14.71], [4.829, 7.532, 15.427], [4.782, 2.559, 16.146], [3.631, 8.44, 16.286], [8.876, 7.105, 16.553], [3.224, 4.548, 17.223], [2.467, 1.489, 17.162], [1.509, 5.155, 17.132], [6.513, 8.027, 15.999], [5.02, 8.489, 13.883], [3.534, 4.016, 14.363], [9.667, 3.185, 15.682], [10.478, 10.094, 13.761], [7.059, 6.803, 13.56], [6.16, 1.661, 17.559], [2.771, 2.804, 19.531], [1.191, 6.866, 16.899], [8.224, 5.077, 12.517], [1.979, 8.329, 19.263], [8.362, 1.861, 16.68], [10.314, 7.98, 16.541], [4.395, 4.276, 15.847], [2.196, 7.721, 15.696], [0.275, 2.748, 20.803], [8.965, 5.755, 19.287], [8.926, 8.472, 19.463]]}, "structure_after_r2SCAN": {"cell_angstrom": [10.5, 10.5, 30.0], "elements": "Si O O O O Si Si O O O Si O Si O O Si Si O Si Si O O O O O O O Si O O Si O O O O O O O Si O Si Si O O Si O Si O O O O Si O O O O Si O O O Si O O Si O O Si O O Si Si Si O O O O Hf O O Hf Hf O O O O O Hf O O O O O Hf O O O Hf O O O O O O Hf O O Hf Hf Hf O O O O O Hf O O Hf Hf Hf O O Hf O O Hf O O O O Hf Hf O O Hf O Hf O Hf Hf O Hf Hf O O O O O Al O Ce O Al O O O O Ce Al O O O Ce Ce O Ce O O Ce O O Al Al Al O O O", "tags": "111110100100100011010101010011010011110010011010100100100001111001011011112111211211121112121122212211112122121221111112222221212122112222122222111111111111111111111111111111111", "positions_angstrom": [[6.233, 2.657, 12.113], [6.75, 9.112, 11.92], [3.06, 8.623, 10.504], [9.089, 9.979, 12.093], [6.296, 4.22, 12.498], [1.683, 9.349, 5.775], [9.133, 6.932, 9.458], [3.358, 4.165, 8.37], [4.925, 0.256, 5.532], [8.481, 8.291, 10.021], [9.61, 0.079, 5.959], [5.833, 0.377, 7.999], [3.319, 1.951, 11.179], [0.012, 7.313, 8.651], [5.95, 8.423, 5.203], [5.747, 9.278, 8.269], [8.057, 1.725, 9.812], [2.327, 3.169, 11.447], [7.364, 8.308, 6.047], [7.528, 9.752, 16.065], [2.105, 6.207, 7.618], [10.482, 4.033, 11.827], [8.967, 1.576, 5.781], [0.35, 1.654, 12.96], [4.511, 8.769, 7.324], [5.472, 8.638, 9.696], [7.072, 8.589, 7.63], [4.584, 9.181, 5.729], [9.475, 1.993, 10.575], [2.826, 0.494, 11.681], [1.116, 0.447, 8.08], [9.643, 0.959, 19.093], [8.209, 4.13, 6.471], [3.106, 8.949, 5.052], [3.114, 6.849, 14.661], [3.072, 0.976, 15.14], [4.632, 2.231, 12.051], [7.674, 0.167, 9.957], [8.014, 2.541, 6.703], [8.266, 6.064, 8.371], [8.034, 9.484, 11.001], [0.682, 6.831, 7.246], [0.907, 7.991, 6.168], [1.084, 9.129, 12.052], [6.059, 7.943, 12.776], [1.533, 2.036, 8.065], [9.86, 2.522, 12.066], [8.243, 2.182, 8.275], [1.576, 5.257, 10.092], [2.145, 10.183, 7.086], [6.48, 2.259, 6.295], [2.009, 9.761, 10.922], [10.131, 0.107, 7.516], [10.202, 5.732, 6.59], [6.56, 1.517, 13.231], [7.892, 6.78, 5.878], [8.597, 5.654, 6.822], [3.987, 2.076, 7.105], [8.492, 9.428, 5.639], [9.218, 6.027, 10.786], [1.482, 4.528, 11.525], [3.905, 6.377, 9.543], [6.887, 2.534, 10.616], [5.31, 1.259, 6.736], [0.48, 10.253, 5.081], [3.65, 1.857, 9.621], [3.064, 2.584, 8.303], [1.282, 10.377, 9.598], [5.032, 7.177, 11.762], [2.675, 5.5, 8.938], [4.346, 7.68, 10.378], [2.488, 5.406, 14.248], [2.186, 5.833, 19.181], [1.378, 4.996, 15.41], [2.391, 9.763, 23.113], [8.562, 2.976, 12.903], [7.608, 9.948, 19.685], [4.074, 8.373, 21.036], [9.389, 9.763, 23.112], [0.632, 9.822, 19.547], [2.373, 7.28, 20.767], [4.141, 9.437, 24.926], [10.749, 9.81, 17.478], [4.27, 0.74, 17.793], [0.631, 0.614, 21.235], [2.387, 1.79, 22.912], [10.798, 4.731, 19.703], [7.572, 5.878, 21.152], [4.108, 5.79, 21.106], [5.89, 4.511, 23.112], [2.058, 0.86, 19.075], [9.391, 4.515, 23.115], [5.838, 7.401, 20.828], [7.989, 0.623, 21.263], [4.14, 1.744, 24.866], [0.639, 6.996, 24.876], [4.142, 10.876, 23.395], [0.614, 5.91, 21.294], [7.64, 6.995, 24.871], [2.391, 4.515, 23.11], [0.674, 8.381, 21.037], [7.558, 8.441, 21.14], [3.894, 0.577, 21.111], [4.077, 9.949, 19.479], [0.643, 4.185, 24.925], [5.84, 8.971, 19.346], [5.89, 8.29, 24.502], [0.639, 10.878, 23.396], [7.766, 6.373, 15.712], [7.639, 4.185, 24.927], [0.525, 1.77, 16.48], [0.639, 9.438, 24.925], [9.388, 1.791, 22.915], [6.35, 1.036, 19.317], [4.238, 4.874, 19.246], [5.861, 6.28, 19.131], [8.023, 4.952, 17.138], [9.459, 1.947, 20.826], [9.323, 7.393, 20.868], [9.389, 8.291, 24.502], [9.391, 7.042, 22.918], [4.142, 6.995, 24.874], [5.89, 3.039, 24.501], [5.888, 1.79, 22.915], [0.64, 1.745, 24.868], [2.376, 1.908, 20.8], [7.638, 9.436, 24.926], [1.086, 8.867, 15.104], [5.888, 7.038, 22.918], [6.334, 0.294, 15.709], [9.39, 3.04, 24.501], [2.389, 8.292, 24.505], [8.882, 3.62, 19.827], [5.953, 3.786, 18.853], [0.64, 5.63, 23.402], [5.891, 9.761, 23.11], [4.141, 5.628, 23.4], [7.641, 1.744, 24.872], [7.548, 5.05, 19.191], [7.641, 5.627, 23.4], [2.389, 7.042, 22.921], [2.39, 3.04, 24.498], [7.641, 10.878, 23.398], [4.14, 4.186, 24.925], [0.664, 4.3, 17.741], [5.639, 6.035, 15.724], [8.906, 9.993, 15.245], [7.987, 10.241, 17.557], [9.64, 0.742, 17.274], [1.89, 5.491, 12.739], [4.849, 0.727, 14.183], [8.902, 5.144, 14.579], [5.136, 7.78, 15.528], [5.051, 2.87, 16.078], [3.957, 8.646, 16.423], [9.244, 7.393, 16.351], [3.55, 4.883, 17.209], [2.672, 1.849, 17.095], [1.861, 5.537, 17.219], [6.818, 8.281, 16.027], [5.195, 8.674, 13.947], [3.672, 4.337, 14.345], [9.822, 3.684, 16.014], [10.52, 10.122, 13.611], [7.16, 6.945, 13.471], [6.363, 1.929, 17.548], [3.279, 3.184, 19.582], [1.479, 7.237, 16.97], [8.225, 5.124, 12.445], [2.415, 8.784, 19.249], [8.569, 2.161, 16.741], [10.623, 8.345, 16.544], [4.626, 4.562, 15.778], [2.502, 8.056, 15.755], [0.713, 3.138, 20.831], [9.387, 6.133, 19.27], [9.33, 8.848, 19.453]]}, "run_times": ["melt and quench of 2 cells with the learned potential PET-MAD, 64 runs (177 atoms): 2,208 to 4,843 s each on 4 vCPUs (AMD EPYC, Intel Xeon).", "r²SCAN relaxation, 127 runs (177 atoms): 506 to 12,526 s each on 16 vCPUs (AMD EPYC, Intel Xeon).", "HSE06 single point, 4 runs (177 atoms): 598 to 713 s each on 16 vCPUs (AMD EPYC).", "r²SCAN relaxation, with no result as it passed its time limit: 21,604 s on 16 vCPUs (AMD EPYC)."]}